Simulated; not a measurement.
{"formula": "La2IrGa7", "space_group": "P-4m2", "property": "plasma frequency and Fermi velocity", "method": {"name": "r²SCAN", "program": "The DFT code and BoltzTraP2 26.3.1", "known_error": "In our tests on 28 metals, its plasma frequencies missed the measured ones by 13% in the median and were mostly too high, most of all in the magnets Fe and FeSn, at 1.7 and 2.6 times the measured."}, "notes": ["BoltzTraP2 interpolated the bands from 4464 irreducible k-points. The sums over the Fermi surface are at 300 K, without spin–orbit coupling. The plasma frequency is Drude's, unscreened. All electrons are taken to have one mean free path λ, which isn't calculated. Correlations that make electrons heavier are left out."], "structure": {"cell": {"a": 4.307, "c": 10.635}, "sites": [["La", "2g", 0, 0.5, 0.2448], ["Ir", "1a", 0, 0, 0], ["Ga", "1b", 0.5, 0.5, 0], ["Ga", "1c", 0.5, 0.5, 0.5], ["Ga", "1d", 0, 0, 0.5], ["Ga", "2g", 0, 0.5, 0.6367], ["Ga", "2g", 0, 0.5, 0.8746]], "relaxed_in": "r²SCAN", "starting_structure": "a calculated one from the Alexandria database"}, "values": {"plasma_frequency_eV": 3.2, "rms_fermi_velocity_1e5_m_per_s": 4.42, "resistivity_times_mean_free_path_1e-16_ohm_m2": 23.0, "lowest_plasma_frequency_eV": 2.24, "highest_plasma_frequency_eV": 3.59, "resistivity_times_mean_free_path_along_best_axis_1e-16_ohm_m2": 18.6, "resistivity_times_mean_free_path_along_worst_axis_1e-16_ohm_m2": 43.0}, "ground_state": {"method": "r²SCAN", "program": "dft", "energy_above_hull_meV_per_atom": 85, "magnetic_order": "none"}, "notes_on_the_results": {"notes": ["The plasma frequency is 3.59 eV in the ab plane and 2.24 along c, with a root mean square of 3.20. On their own k-mesh, these sums have 0.40 states per eV and atom at the Fermi level.", "The resistivity times λ is 18.6 × 10⁻¹⁶ Ω m² in the ab plane and 43.0 along c, with a harmonic mean of 23.0."]}, "run_times": {"this_property": ["r²SCAN single point with band energies (10 atoms, 256 k-points, bands at 50 k-points): 38 s on 4 vCPUs (Intel Xeon).", "r²SCAN single point with band energies, 11 runs (10 atoms, 256 k-points): from 11 s (bands at 115 k-points) to 1.9 min (bands at 1,650 k-points) on 16 vCPUs, summing to 8.7 min.", "BoltzTraP2, band interpolation and Boltzmann transport, 5 runs (10 atoms, 5 bands): from 3 s (50 irreducible k-points) to 19 s (1,650 irreducible k-points) on 4 vCPUs (AMD EPYC), summing to 35 s.", "BoltzTraP2, band interpolation and Boltzmann transport (10 atoms, 5 bands, 4,464 irreducible k-points): 99 s on 32 vCPUs (AMD EPYC).", "Together these used 3.3 vCPU-hours."]}}